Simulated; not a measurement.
{"formula": "K2SnTa6Br18", "space_group": "R-3", "property": "Bader charges", "method": {"name": "r²SCAN+rVV10, with Bader's analysis of the density", "program": "our DFT code", "known_error": "In our tests on over 100 crystals, our DFT code's and VASP's mean charges of an element differed by 0.01 e in the median, and by about 0.3 e at most, in perchlorates, where our DFT code's match a calculation with all the electrons."}, "notes": ["Sites are numbered by element in the order of the structure's list, and are given only where an element's atoms differ by 0.05 e or more.", "A Bader charge is not an oxidation state: in a salt it's usually smaller, and in an alloy it also counts how the atoms share the space.", "Our own script averages the atoms' charges, and gives any maximum of the density on a bond between two like atoms of a non-metal or metalloid to those atoms.", "The values leave out spin–orbit coupling.", "The remaining notes are on the crystal's structure and ground state.", "The gap of a halide in r²SCAN+rVV10 is typically 25 to 35% too narrow, by our tests."], "structure": {"cell": {"a": 9.733, "c": 26.965}, "sites": [["K", "6c", 0, 0, 0.2787], ["Sn", "3a", 0, 0, 0], ["Ta", "18f", 0.0296, 0.1851, 0.5438], ["Br", "18f", 0.0366, 0.2295, 0.39], ["Br", "18f", 0.044, 0.272, 0.9375], ["Br", "18f", 0.0648, 0.2434, 0.1663]], "relaxed_in": "r²SCAN+rVV10", "starting_structure": "a calculated one from the Open Quantum Materials Database"}, "values": {"mean_charges_e": {"K": 0.88, "Sn": 1.22, "Ta": 1.27, "Br": -0.59}, "charges_of_unlike_sites_e": {"Br1": -0.57, "Br2": -0.65, "Br3": -0.55}, "mean_basin_volumes_Å3": {"K": 23.1, "Sn": 23.6, "Ta": 14.7, "Br": 32.2}}, "ground_state": {"method": "r²SCAN+rVV10", "program": "our DFT code", "energy_above_hull_meV_per_atom": 0, "magnetic_order": "none"}, "run_times": {"this_property": ["Our DFT code, r²SCAN+rVV10 single point with Bader charges (27 atoms, 4×4×4 k-mesh): 30 s on 16 vCPUs (Intel Xeon)."]}}